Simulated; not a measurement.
{"film": "amorphous SiOₓ with x = 1.75", "guest": "Sb", "charge": "0", "method": "Plane-wave PAW DFT in our DFT code, at Γ, in fixed periodic cells with one added atom of the guest. Many starts were proposed by a learned potential, and r²SCAN found every structure here, with a cutoff of 330 eV, coarse grids and a held total spin. Energies are single points at those structures, with a free spin and the program's search for lower electronic states, in r²SCAN, r²SCAN+rVV10 and PBEsol at 570 eV, and in HSE06 and DD-PBE0 at 510 eV. (The cutoffs are smooth, and the program's warnings quote their upper ends, 10% higher.) Another method may prefer another site, spin or path than r²SCAN's. DD-PBE0 is PBE0 with 1/ε∞ of exact exchange, here 0.43. A full shell with a wide gap was tested for a magnetic state only in r²SCAN. There is no spin–orbit coupling, and no thermal or zero-point term. A cell's highest filled and lowest empty Kohn–Sham levels are given where they lie at the guest, shifted for its images, which can put them outside the gap.", "cells": "The film is modelled by 5 periodic cells, with no surface, which were chosen from 12 for a low energy and a wide gap. Each was built from chosen groups, with no dangling bond, by Wooten, Winer and Weaire's bond switching on our own rough springs, at a chosen 2.2 g/cm³, so its chemistry is assumed, and a deposited film has more defects. The learned potential PET-MAD-S 1.6 then relaxed each, with or without a brief anneal, and kept whichever of 30 or more local disturbances lowered it, and r²SCAN+rVV10 relaxed it to zero stress. This record uses 2 of them.", "check_against_measurements": "This film and charge haven't been checked. In the method's main check, which it missed, singly charged ions' barriers in SiO₂ and As₂Se₃ were about a quarter too low. Six looser comparisons were from 56% too low to 31% too high, and four disputed or doubtful measurements were missed by factors of 2 to 9.", "known_errors": "Cells' barriers scatter by a median 21% of their mean. A missed chain leaves a barrier too high, and a missed site too low. Searched twice as hard from another seed, 11 barriers under 2.8 eV moved by a mean of 7% (37% at worst). Higher ones are usually too high: 11 moved by a mean of 12% (39% at worst), mostly downwards. The RPA, at r²SCAN's structures, differed from 113 full shells' barriers by a mean of 4%, and VASP's r²SCAN from 14 barriers by 1%. In cells four times as large, 9 barriers at charge +1 moved by a mean of 1.4%, and 3 other saddles weren't found again. Real films have rarer and deeper traps, and other defects, than a few small cells do.", "film_alone": {"atoms_in_a_cell": {"Si": 40, "O": 70}, "density_g_per_cm3": 2.28, "r²SCAN_permittivity_at_Γ_as_a_median_of_three_cells": {"static": 4.16, "optical": 2.35}, "gap_at_Γ_eV": {"r²SCAN": 4.88, "r²SCAN+rVV10": 4.83, "PBEsol": 4.38, "HSE06": 5.78, "DD-PBE0": 8.06}}, "definitions": "A cell's barrier is the highest top on the lowest chain of hops found that takes the guest from its lowest site to a site at least 10 Å away, and counts from the lowest site. The search, in r²SCAN, pulled the guest from the low sites in many directions, ran elastic bands between some of them, converged the saddles that mattered, and relaxed to both sides of each. The other methods were run only at the first site and r²SCAN's one or two highest tops, so they can miss their own highest. It's that atom's own barrier, with no field and no other defect. The charge is the whole cell's, and the barrier has no correction for its images. The film's strain energy is that of its atoms as they stand, with the guest taken away, over the untouched film. Its lasting change compares the last site with the first, each emptied and relaxed. Two of the film's atoms count as bonded up to 0.33 Å over their covalent radii's sum, unless both are Si, Ge, B or P and they share two or more N, O or C neighbours. A bond is listed as broken or made only if their distance also changes by over 0.5 Å, and a metal's contacts with metals, Si or Ge aren't listed.", "this_charge's_mean_energy_over_the_stablest_at_mid-gap_eV": {"r²SCAN": 0.0, "HSE06": 0.0}, "mean_barrier_eV": {"r²SCAN": 2.17, "r²SCAN+rVV10": 2.13, "PBEsol": 1.83, "HSE06": 2.23, "DD-PBE0": 2.26}, "methods_spread_percent_of_r²SCAN's": 20, "methods_agree_on_the_cells'_order": true, "rates": {"about": "log₁₀ of the rate a second of such a move, from each method's mean barrier, with an assumed prefactor of 10¹³ a second, no field, and the film and the charge unchanged. An error of 0.2 eV is 1.5 powers of ten at 400 °C.", "100 °C": {"r²SCAN": -16.3, "r²SCAN+rVV10": -15.8, "PBEsol": -11.7, "HSE06": -17.1, "DD-PBE0": -17.5, "r²SCAN's_slowest_and_fastest_cells": [-21.3, -11.3]}, "400 °C": {"r²SCAN": -3.2, "r²SCAN+rVV10": -2.9, "PBEsol": -0.7, "HSE06": -3.7, "DD-PBE0": -3.9, "r²SCAN's_slowest_and_fastest_cells": [-6.0, -0.5]}}, "by_cell": {"cell 1": {"search": "3 paths that a learned potential proposed, 309 pulls (16 of them drawing together atoms of the film that had lost a bond) and 17 bands met 63 sites and 20 converged saddles, in 8,640 force calls, of which the last 3,819 gained little or nothing.", "barrier_eV": {"r²SCAN": 2.54, "r²SCAN+rVV10": 2.52, "PBEsol": 2.2, "HSE06": 2.6, "DD-PBE0": 2.7, "r²SCAN in VASP 6.6.1": 2.55}, "r²SCAN": {"lowest_site": {"film's_bonds_changed": {"broken": {"Si–Si": 1}}, "neighbours_Å": "Si 2.50, Si 2.53", "cell's_moment_μB": 1.0, "guest's_Hirshfeld_moment_μB": 0.74, "highest_filled_level": {"over_the_film's_valence_edge_eV": 1.05, "share_on_the_guest": 0.67}, "lowest_empty_level": {"over_the_film's_valence_edge_eV": 2.69, "share_on_the_guest": 0.63}, "film's_strain_energy_eV": 3.36, "atoms_within_3.6_Å_of_the_guest_xyz": "Si -0.98 2.25 0.48; Si 0.95 0.38 2.31; O 2.92 -1.08 -0.90; O -0.81 3.01 -0.96; O -2.47 1.90 1.04; O 1.64 -1.03 2.68; O 2.08 0.78 -2.54; O -2.15 -2.06 1.67; O 2.05 1.57 2.40; O -0.16 0.62 3.48; Si 1.13 -2.52 2.25"}, "highest_top": {"distance_from_the_lowest_site_Å": 8.2, "film's_bonds_changed_since_then": {"made": {"Si–Si": 1}}, "neighbours_Å": "O 2.50, Si 2.62, Si 2.74", "cell's_moment_μB": 1.0, "guest's_Hirshfeld_moment_μB": 0.61, "highest_filled_level": {"over_the_film's_valence_edge_eV": 1.87, "share_on_the_guest": 0.53}, "lowest_empty_level": {"over_the_film's_valence_edge_eV": 3.21, "share_on_the_guest": 0.49}, "film's_strain_energy_eV": 1.73, "atoms_within_3.6_Å_of_the_guest_xyz": "O 2.39 -0.41 -0.60; Si -0.53 -1.22 -2.26; Si 1.76 -0.02 -2.09; O -1.55 0.02 -2.58; O -3.08 -0.25 -0.41; O -2.40 0.64 1.89; O 2.00 -1.98 1.57; O 1.03 3.05 -0.63; Si 3.03 -1.01 0.79; O -2.14 -2.01 1.50; Si -3.04 -0.68 1.15; O -1.48 -2.47 -1.77; Si -2.99 0.35 -1.92; O 2.02 1.52 -2.54"}, "hops": [{"top_eV": 1.4, "neighbours_at_the_top_Å": "Si 2.66", "next_site_eV": 0.4, "neighbours_there_Å": "none (the nearest is O at 3.30)", "guest_moves_Å": 1.8, "film's_largest_move_Å": 1.4}, {"top_eV": 2.54, "neighbours_at_the_top_Å": "O 2.50, Si 2.62, Si 2.74", "next_site_eV": 1.48, "neighbours_there_Å": "Si 2.48, Si 2.49", "guest_moves_Å": 6.9, "film's_largest_move_Å": 1.2, "lesser_sites_passed": 3}, {"top_eV": 1.97, "neighbours_at_the_top_Å": "Si 2.40, Si 2.44", "next_site_eV": 1.31, "neighbours_there_Å": "Si 2.48, Si 2.50", "guest_moves_Å": 3.5, "film's_largest_move_Å": 1.7}], "film's_bonds_changed_at_the_end": {"broken": {"Si–Si": 1}, "made": {"Si–Si": 1}}, "lasting_change_in_the_film_eV": 0.0}}, "cell 2": {"search": "62 pulls and 0 bands met 7 sites and 2 converged saddles, in 1,521 force calls, until nothing was left to try.", "barrier_eV": {"r²SCAN": 1.8, "r²SCAN+rVV10": 1.75, "PBEsol": 1.46, "HSE06": 1.86, "DD-PBE0": 1.82}, "r²SCAN": {"lowest_site": {"film's_bonds_changed": "none", "neighbours_Å": "none (the nearest is O at 3.80)", "cell's_moment_μB": 3.0, "guest's_Hirshfeld_moment_μB": 2.65, "highest_filled_level": {"over_the_film's_valence_edge_eV": 1.08, "share_on_the_guest": 0.84}, "lowest_empty_level": {"over_the_film's_valence_edge_eV": 3.52, "share_on_the_guest": 0.78}, "film's_strain_energy_eV": 0.0, "atoms_within_3.6_Å_of_the_guest_xyz": ""}, "highest_top": {"distance_from_the_lowest_site_Å": 5.7, "film's_bonds_changed_since_then": "none", "neighbours_Å": "none (the nearest is O at 2.82)", "cell's_moment_μB": 3.0, "guest's_Hirshfeld_moment_μB": 2.26, "highest_filled_level": {"over_the_film's_valence_edge_eV": 2.46, "share_on_the_guest": 0.63}, "lowest_empty_level": {"over_the_film's_valence_edge_eV": 3.68, "share_on_the_guest": 0.72}, "film's_strain_energy_eV": 0.55, "atoms_within_3.6_Å_of_the_guest_xyz": "O 2.22 -0.36 1.69; O -2.75 0.77 0.04; O -0.23 0.81 -2.84; O 0.08 -1.51 2.85; O 2.83 -1.47 -0.66; O -2.37 -0.74 2.17; O 1.22 -1.49 -2.76; Si 3.30 -0.48 0.50; O -1.61 2.66 -1.30; Si -0.09 -0.74 -3.33; Si 1.67 -1.55 2.62; Si -3.36 -0.40 0.95; O -1.44 -1.50 -2.88; Si -2.64 2.40 -0.05"}, "hops": [{"top_eV": 1.8, "neighbours_at_the_top_Å": "none (the nearest is O at 2.82)", "next_site_eV": 0.71, "neighbours_there_Å": "none (the nearest is O at 3.06)", "guest_moves_Å": 8.4, "film's_largest_move_Å": 0.2}, {"top_eV": 1.71, "neighbours_at_the_top_Å": "none (the nearest is O at 2.89)", "next_site_eV": 0.0, "neighbours_there_Å": "none (the nearest is O at 3.80)", "guest_moves_Å": 5.1, "film's_largest_move_Å": 0.2}], "film's_bonds_changed_at_the_end": "none", "lasting_change_in_the_film_eV": 0.0}}}, "run_times": ["further relaxations at one charge, in r²SCAN at the searches' cutoff, in our DFT code, 2 runs (111 atoms): 111 to 119 s each on one H100.", "a stretch of the search for hops, in r²SCAN at the searches' cutoff, in our DFT code, 3 runs (111 atoms): 273 to 1,439 s each on one H100.", "searches for saddles and their ends with a learned potential, and not DFT, 2 runs (111 atoms): 387 to 430 s each on one shared H100.", "saddles from proposed paths, in r²SCAN at the searches' cutoff, in our DFT code (111 atoms): 99 s on one H100.", "bands that could complete a lower chain, in r²SCAN at the searches' cutoff, in our DFT code (111 atoms): 89 s on one H100.", "single points in r²SCAN, with the search for lower states, in our DFT code, 4 runs (110 to 111 atoms): 218 to 732 s each on 8 vCPUs (AMD EPYC 9755).", "single points in r²SCAN, then r²SCAN+rVV10, then PBEsol, with the search for lower states, in our DFT code, 5 runs (111 atoms): 236 to 509 s each on 8 vCPUs (AMD EPYC 9755).", "single points in HSE06, then DD-PBE0, with the search for lower states, in our DFT code, 5 runs (111 atoms): 21 to 34 s each on one H100.", "relaxations of the film with the guest taken out, in r²SCAN at the searches' cutoff, in our DFT code, 2 runs (110 atoms): 109 to 191 s each on 4 vCPUs (AMD EPYC 9755)."]}